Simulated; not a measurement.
{"film": "amorphous In–Zn oxide (In:Zn = 5:1)", "defect": "two H in an oxygen vacancy", "method": "Plane-wave PAW DFT in VASP 6.6.1, with the potentials In_d, Ga_d_GW, Zn, O and H, at 450 eV, in a periodic amorphous cell of about 72 metal atoms, made self-consistent at the one k-point (¼, ¼, ¼). Each run begins with a rough one in PBEsol, which in a charged cell gives a BRMIX warning, as it starts from neutral atoms. Every run is a single point at a structure that r²SCAN relaxed in our DFT code, in a cell that a learned potential had quenched. A defect's structure is a minimum from a search about one site. It needn't be the lowest there, nor its charge the stable one. The cell has one defect for about 100 O, and a uniform background cancels any charge. Its O are matched to the perfect film's by the least movement, which also names any vacant site, and a distance from the defect is from the nearest of that site and its H. r²SCAN and LAK are meta-GGAs, and HSE06 is a screened hybrid. A quadrupole coupling, as NMR sees it, is C_Q = eQV_zz/h, where V_zz is the largest principal value in size of the electric field gradient at the nucleus, with the atoms at rest and no spin. η is that tensor's asymmetry, from 0 to 1, and near 1 the sign of C_Q means little. Q is 2.85783 for ²H, −25.58 for ¹⁷O, 772 for ¹¹⁵In, 107 for ⁷¹Ga and 122 for ⁶⁷Zn, in mb (Pyykkö, Mol. Phys. 116, 1328, 2018), the last good to 8%. The cores are frozen, so their polarisation is left out. The atoms described are any H, any hydroxyl's O, the nearest metal to any H on metal and, where electrons are trapped, the nearby metal or pair of metals whose spheres gain most s electrons in r²SCAN. Beside an H, those must also match the metals that hold the electrons in our DFT code. If that leaves no O or no metal, the most changed one is added, which is that within 4 Å whose 1s level the defect moves most, up or down. In, Ga and Zn count as bonded to O within 2.65, 2.35 and 2.5 Å, and to H within 2.45, 2.2 and 2.25, and H to O within 1.3.", "film's_making": "The film is modelled by 7 cubic, periodic and stoichiometric cells of 174 atoms, with no surface and no hydrogen of their own. A learned potential cooled each from a melt, at 30 K/ps from 1,900 to 700 K, at no pressure. Most compositions were cooled more slowly, but those like this one then tend to crystallise. 1 more of this film's cells was dropped for beginning to crystallise. r²SCAN relaxed the cells to zero pressure, though a cube keeps a shear stress of about 1 GPa, and aged them: it put a vacancy (neutral, and +2) or a proton at each O, or a hydride beside each metal atom, relaxed, undid that and relaxed again, and kept any form that was over 0.04 eV lower with no O–O or metal–metal bond. A wider search can still find lower ones. A sputtered or ALD film isn't made so, and its structure may differ.", "known_errors": "Against PySCF's r²SCAN with all electrons in 11 small molecules, the gradients at In, Ga and Zn were on average 10 to 12% too small with the usual potentials, and 2 to 4% with semicore ones, which free the next s and p shells. With either they were about 4% too small at O, and 3% too large at H. In four cells of amorphous InGaZnO₄, semicore potentials raised In's by 10%, Ga's by 9% and Zn's by 4%. No value here is corrected for that. In five defects' cells with the usual potentials, a cutoff of 600 eV or four k-points moved an element's in r²SCAN by under 1% on average. No larger cell was tried, and no second code has repeated a film.", "lab_check": "Against seven measured couplings of Zn, Ga and O in crystalline oxides and hydroxides, r²SCAN's median miss was 20%, which misses our bar of 15%, LAK's 20% and HSE06's 18%. r²SCAN's were 20 to 26% too small at three Ga, 43% at the one Zn, and up to 17% too large at three O. With semicore potentials, which we tried afterwards, its median miss was 18%. We found none at In or H, or in a film.", "series": "Quadrupole couplings: pairs of H in oxygen vacancies in amorphous In–Zn oxide (In:Zn = 5:1)", "cell": {"name": "cell 2, site 81", "atoms_with_no_defect": "In60 Zn12 O102", "side_Å": 13.31, "film's_density_g/cm³": 6.63}, "charge": "0", "hydrogen_is": "two H on metals", "metals_about_the_vacant_site_in_the_perfect_film": "In3", "atoms_within_4_Å_of_the_defect_or_described_below,_by_their_numbers_in_this_cell,_xyz_in_Å": "the vacant site: -0.55 1.45 -0.83; H 173: 0.00 0.00 0.00; H 174: -0.39 1.85 -1.30; In 57: -1.10 0.77 1.25; In 30: 0.66 0.30 -1.97; In 45: 0.88 2.84 -0.09; In 4: 0.23 -1.97 0.56; In 17: -1.42 3.85 -1.94; O 92: 0.51 -1.77 -1.56; O 151: -1.11 3.75 0.20; O 98: -1.07 -1.15 2.02; O 119: -0.09 1.01 -3.76; O 144: 0.83 4.09 -1.97; O 152: 2.23 1.27 -0.93; O 85: 2.05 -1.27 1.40; O 134: 0.51 2.04 1.85; O 131: -2.89 0.16 0.20; O 96: -2.84 2.43 -2.76; In 47: -3.67 0.76 -1.62; O 168: -1.79 -2.83 -0.08; O 140: -2.39 -0.43 -2.91; In 11: 3.48 0.23 0.52; O 110: -2.33 2.09 2.25; In 2: -2.11 1.15 -4.44; Zn 60: 1.41 1.90 -4.57; In 24: -1.59 -2.58 -2.27; In 10: -3.24 -1.73 0.97; O 137: -1.26 4.71 -3.81; In 40: -3.44 3.53 0.85; O 113: 2.54 3.97 0.41", "nuclei": [{"nucleus": "²H of atom 173", "is": "an H on metal", "neighbours_(and_how_many_O_each_metal_has)": "In at 1.83 Å (4 O), In at 2.06 Å (5 O), In at 2.10 Å (4 O); nearest O at 2.42 and 2.56 Å; H at 2.29 Å", "C_Q_MHz": {"r²SCAN": 0.045, "LAK": 0.047, "HSE06": 0.046}, "η": {"r²SCAN": 0.95, "LAK": 0.96, "HSE06": 0.94}}, {"nucleus": "²H of atom 174", "is": "an H on metal", "neighbours_(and_how_many_O_each_metal_has)": "In at 1.98 Å (4 O), In at 2.01 Å (5 O), In at 2.34 Å (5 O); nearest O at 2.52 and 2.62 Å; H at 2.29 Å", "C_Q_MHz": {"r²SCAN": -0.026, "LAK": -0.027, "HSE06": -0.026}, "η": {"r²SCAN": 0.94, "LAK": 0.93, "HSE06": 0.93}}, {"nucleus": "¹⁷O of atom 92", "is": "the most changed O within 4 Å", "neighbours_(and_how_many_O_each_metal_has)": "In at 2.12 Å (4 O), In at 2.14 Å (5 O), In at 2.29 Å (6 O), In at 2.36 Å (6 O)", "from_the_defect_Å": 2.42, "in_the_perfect_film": "In at 2.09 Å (5 O), In at 2.11 Å (5 O), In at 2.35 Å (6 O), In at 2.39 Å (6 O)", "moved_from_there_Å": 0.15, "in_the_perfect_film_in_r²SCAN": {"C_Q_MHz": -1.05, "η": 0.31}, "C_Q_MHz": {"r²SCAN": 1.98, "LAK": 1.92, "HSE06": 2.06}, "η": {"r²SCAN": 0.6, "LAK": 0.54, "HSE06": 0.63}}, {"nucleus": "¹¹⁵In of atom 57", "is": "the nearest metal to an H on metal", "neighbours": "O at 2.06, 2.07, 2.13 and 2.16 Å; H at 1.83 Å; nearest metal Zn at 3.04 Å", "from_the_defect_Å": 1.83, "in_the_perfect_film": "O at 2.06, 2.09, 2.10, 2.14 and 2.16 Å; nearest metal Zn at 3.06 Å", "moved_from_there_Å": 0.23, "in_the_perfect_film_in_r²SCAN": {"C_Q_MHz": -58, "η": 0.2}, "C_Q_MHz": {"r²SCAN": 291, "LAK": 288, "HSE06": 304}, "η": {"r²SCAN": 0.7, "LAK": 0.71, "HSE06": 0.68}}, {"nucleus": "¹¹⁵In of atom 30", "is": "the nearest metal to an H on metal", "neighbours": "O at 2.07, 2.12, 2.12 and 2.28 Å; H at 1.98 and 2.10 Å; nearest metal Zn at 3.14 Å", "from_the_defect_Å": 1.98, "in_the_perfect_film": "O at 2.07, 2.09, 2.11, 2.11 and 2.23 Å; nearest metal Zn at 3.10 Å", "moved_from_there_Å": 0.12, "in_the_perfect_film_in_r²SCAN": {"C_Q_MHz": 144, "η": 0.35}, "C_Q_MHz": {"r²SCAN": 215, "LAK": 213, "HSE06": 228}, "η": {"r²SCAN": 0.38, "LAK": 0.38, "HSE06": 0.37}}], "other_atoms_within_4_Å": {"columns": "the atom (and its neighbours), its distance from the defect in Å, C_Q in MHz in the perfect film in r²SCAN, the same here in r²SCAN, LAK and HSE06, and η here in r²SCAN", "rows": ["In 45 (5 O and 1 H, was 6 O) 2.01 -209 -145 -143 -151 0.89", "In 4 (5 O and 1 H, was 5 O) 2.06 88 66 65 69 0.22", "In 17 (5 O and 1 H, was 5 O) 2.34 242 238 237 253 0.69", "O 151 (In4) 2.52 2.71 1.89 1.80 1.99 0.37", "O 98 (In4, was In3) 2.56 4.94 2.85 2.60 3.03 0.35", "O 119 (In3Zn) 2.61 -2.41 2.50 2.37 2.53 0.87", "O 144 (In3Zn) 2.63 5.21 4.80 4.47 5.04 0.06", "O 152 (In3Zn) 2.71 -1.47 -1.46 -1.30 -1.63 0.36", "O 85 (In3Zn) 2.79 -1.82 -1.79 1.66 -1.95 0.98", "O 134 (In3Zn) 2.80 2.46 3.10 2.86 3.30 0.90", "O 131 (In3) 2.86 5.23 5.65 5.28 5.94 0.18", "O 96 (In4) 2.92 1.46 1.21 1.05 1.36 0.95", "In 47 (5 O) 3.28 179 173 171 181 0.33", "O 168 (In4) 3.35 -2.99 -2.99 -2.86 3.11 1.00", "O 140 (In3Zn) 3.35 2.23 2.13 2.05 2.27 0.92", "In 11 (6 O) 3.52 193 -200 -198 -208 0.97", "O 110 (In3Zn) 3.61 -1.68 -0.95 -0.86 -1.04 0.46", "In 2 (6 O) 3.65 -211 -196 -194 -205 0.91", "Zn 60 (4 O) 3.73 -16.8 -17.2 -17.4 -17.8 0.35", "In 24 (6 O) 3.79 226 210 205 221 0.87", "In 10 (6 O, was 5 O) 3.80 289 255 252 267 0.04", "O 137 (In2Zn) 3.90 -5.01 -4.87 -4.46 -5.21 0.65", "In 40 (7 O, was 6 O) 3.93 -138 93 93 99 0.79", "O 113 (In3) 3.99 5.38 5.29 4.86 5.60 0.47"]}, "run_times": ["r²SCAN ground state, with core levels and field gradients, in VASP, 2 runs (174 to 175 atoms): 627 to 899 s each on 16 vCPUs (AMD EPYC).", "LAK ground state, with core levels and field gradients, in VASP (175 atoms): 910 s on 16 vCPUs (AMD EPYC).", "HSE06 ground state, with core levels and field gradients, in VASP (175 atoms): 3,468 s on 16 vCPUs (Intel Xeon)."]}